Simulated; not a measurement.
{"formula": "Gd2Pt3InGa4", "space_group": "Cmc2_1", "property": "magnetic ground state among collinear orders", "method": {"name": "r²SCAN", "program": "dft", "known_error": "On compounds whose moments are Gd's in our tests, it told rightly whether a magnet has a net moment or is an antiferromagnet in 74 of 88, and gave a net moment to 14 of the 68 antiferromagnets. Its competing phases and elements may have used any of our builds. Put on one zero, their energies agreed within 0.13 meV per atom in nine of ten, but about one magnetic run in fifty ended in another state."}, "notes": ["The moments are spins alone, and a site's is that within a sphere whose radius is about 0.4 of its atom's shortest bond.", "A label such as Gd1 counts that element's sites, in the structure's order.", "The values with spin–orbit coupling rest on a further run, with no atom moved and the spins started along c. All the others leave it out.", "r²SCAN can choose the wrong magnetic order in a metal."], "caution": "Some of these results are doubtful; see the notes after them.", "values": {"magnetic_order": "antiferromagnetic", "kind_of_order_is_decided_in_this_method": false, "net_moment_μB_per_formula_unit": 0.0, "site_moments_μB": {"Gd1": [7.07, -7.07], "Gd2": [7.09, -7.09]}, "with_spin_orbit": {"sizes_of_spin_moments_μB": {"Gd": 7.05}}, "without_it_on_the_same_k_points": {"sizes_of_spin_moments_μB": {"Gd": 7.08}}, "list_of_orders": [{"order": "the ground state's order (spins opposed in none of the Gd1–Gd1 pairs at 3.54 Å, none at 4.32 Å, none of the Gd1–Gd2 pairs at 5.30 Å and all of the Gd2–Gd2 pairs at 5.57 Å)", "energy_meV_per_magnetic_atom": -1.4}, {"order": "spins opposed in all of the Gd1–Gd1 pairs at 3.54 Å, all at 4.32 Å, half of the Gd1–Gd2 pairs at 5.30 Å and half of the Gd2–Gd2 pairs at 5.57 Å", "energy_meV_per_magnetic_atom": -0.4}, {"order": "spins opposed in half of the Gd1–Gd1 pairs at 3.54 Å, all at 4.32 Å, half of the Gd1–Gd2 pairs at 5.30 Å and half of the Gd2–Gd2 pairs at 5.57 Å", "energy_meV_per_magnetic_atom": -0.3}, {"order": "parallel spins", "energy_meV_per_magnetic_atom": 0}]}, "structure": {"cell": {"a": 4.316, "b": 25.275, "c": 6.874}, "sites": [["Gd", "4a", 0, 0.017, 0], ["Gd", "4a", 0, 0.3254, 0.0171], ["Pt", "4a", 0, 0.1063, 0.7273], ["Pt", "4a", 0, 0.2697, 0.5346], ["Pt", "4a", 0, 0.4504, 0.7953], ["In", "4a", 0, 0.3756, 0.5014], ["Ga", "4a", 0, 0.1021, 0.3441], ["Ga", "4a", 0, 0.2053, 0.8305], ["Ga", "4a", 0, 0.2092, 0.2288], ["Ga", "4a", 0, 0.449, 0.1773]], "relaxed_in": "r²SCAN", "starting_structure": "a calculated one from the Open Quantum Materials Database"}, "ground_state": {"method": "r²SCAN", "program": "dft", "energy_above_hull_meV_per_atom": 0}, "notes_on_the_results": {"notes": ["By their coarse meshes of k-points, the list's energies can be several meV off.", "The magnetic order is undecided, since the lowest states are too close to rank with confidence. One of them has a net moment of 14.5 μB per formula unit, and the values are for another. Spins are parallel out to 5.30 Å, and opposed in all of the Gd2–Gd2 pairs at 5.57 Å and in none of the Gd1–Gd1 pairs at 5.58 Å.", "This is the lowest state found from 14 collinear starts. The list's distances and energies, per Gd, are from rougher runs with fewer k-points, on the structure relaxed from parallel spins. With the full k-points, and relaxed only where that promised a gain, this state lies 0.3 meV per Gd below parallel spins. Relaxing this order promised next to no gain, so its structure is the one to which the parallel start relaxed. The list leaves out further states, from +0.7 up."]}}